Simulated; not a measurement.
{"molecule": "ZnCl(acac)", "what": "The cross section and rate for the ionisation of (acetylacetonato)chlorozinc by electrons, with its polarisability, in the gas", "formula": "C5H7ClO2Zn", "ligands": {"acac": "acetylacetonato"}, "about": "Each species is calculated as one molecule in vacuum, in its lowest form found. Molecules are chosen to fill series, and some have never been made.", "series": ["The ions of Zn(acac)X, in the gas", "The ions of ZnClX, in the gas", "The ions of ZnCl₂₋ₙ(acac)ₙ, in the gas"], "method": {"structure": "The lowest form found of the neutral, a singlet, from starts that the learned potential OrbMol-v2 proposed. It was relaxed in ωB97X-D3(BJ), in PySCF.", "cross_section": "The binary-encounter-Bethe (BEB) model of Kim and Rudd (Phys. Rev. A 50, 3954), a formula with no fitted constant, on the binding and kinetic energies of Hartree–Fock orbitals from PySCF 2.15.1. Those are in def2-TZVP. The level with the largest share (99%) of the orbital that ωB97X-D3(BJ)'s ion lacks is moved to ωB97M-V's vertical ionisation energy, as is any that lies above that, and the others keep Hartree–Fock's energies, which are often too deep. The rates depend strongly on those levels, so they're rougher than the peak. It's the total over all the ions that a collision gives, but leaves out excitation followed by autoionisation. Orbitals of like energies are listed together. Atoms beyond Ne have that basis uncontracted, and SBKJC core potentials, after Huo and Kim (Chem. Phys. Lett. 319, 576). Ionisation from those cores is left out.", "on_G₀W₀'s_levels": "The same sum, on ωB97X-D3(BJ)'s orbitals in that basis, with their binding energies from PySCF's G₀W₀ (density-fitted, by analytic continuation), and with no level moved. Each estimates a band of the photoelectron spectrum, without spin–orbit coupling, though beyond about 20 eV a real band often breaks up into satellites. Levels that DFT puts deeper than 40 eV only keep DFT's energies, and are marked so. A level's make-up is Löwdin's, in the free atoms' orbitals.", "dipole_and_polarisability": "ωB97M-V without its VV10 term, in PySCF, with all electrons in x2c-TZVPPall and diffuse functions. The polarisability is the electronic part alone, from the dipole in small static fields."}, "checks_against_measurements": ["On 13 measured peak cross sections of main-group molecules (etchants, CO2 and halides of Si, Ga, Ge and Sn), BEB on Hartree–Fock's levels is off by a mean of 1.54 Å² (20.6%), and it misses the limits that were set beforehand (20% in values, 50% in their differences, and 85% of those with the right sign). Its mean signed error is -9.8%, and its largest is 3.71 Å². Its differences between related molecules are 38% off, and 10 of the 11 that are clearly not zero have the right sign. On those 13, BEB on G₀W₀'s levels is off by 22.7%, and misses the limits too. On 7 more (alcohols, oxides of nitrogen and C2H2), which are too few to judge, the two are off by 12.5% and 20.6%, or 16.1% and 19.5% with a rough value for SiMe4.", "The rates, and the cross sections away from the peak, aren't checked.", "On 240 measured photoelectron bands up to 20 eV, of 50 small closed-shell molecules with no metal (matched in order), G₀W₀ is off by a mean of 0.24 eV (1.6%) and at most 1.0 eV, which passes the limit of 3% that was set beforehand. On 58 measured first bands of closed shells, many with heavy atoms, G₀W₀ is off by a mean of 0.15 eV (1.3%) and at most 0.5 eV, which passes the limit of 3% that was set beforehand. Radicals' aren't checked.", "On 16 measured polarisabilities (of hydrides, halides, three metallocenes and OsO4), ωB97M-V is off by a mean of 0.31 Å³ (3.6%), which passes the limit of 6% that was set beforehand, as do its trends. It had no case like this one, so this counts as unchecked."], "vertical_ionisation_energy_eV": {"ωB97M-V": 9.22, "PBE0-D3(BJ)": 9.12, "r²SCAN-D4": 8.95, "B2GP-PLYP-D3(BJ)": 9.28}, "Hartree–Fock_orbitals_[binding_eV,kinetic_eV,electrons]": [[9.8, 37.6, 2, "moved to the ionisation energy"], [11.3, 34.0, 2], [11.4, 25.2, 2], [12.1, 60.5, 2], [12.5, 32.1, 2], [13.8, 56.8, 2], [14.3, 50.9, 2], [14.8, 40.4, 2], [15.2, 35.7, 2], [15.8, 30.2, 2], [15.9, 43.7, 2], [16.6, 32.4, 2], [16.9, 46.9, 2], [17.2, 34.2, 2], [18.6, 44.0, 2], [18.6, 84.4, 2], [20.3, 108.5, 2], [22.0, 149.3, 2], [22.0, 291.0, 6], [22.4, 241.8, 2], [23.0, 154.6, 2], [26.5, 37.7, 2], [28.0, 20.7, 2], [28.1, 41.6, 2], [29.5, 45.0, 2], [38.1, 70.2, 4], [106.5, 151.0, 6], [158.7, 79.0, 2], [307.2, 435.9, 10], [559.8, 794.4, 4]], "BEB_cross_section_Å²": {"10 eV": 0.112, "12 eV": 0.544, "15 eV": 2.01, "20 eV": 5.5, "30 eV": 11.2, "50 eV": 16.6, "70 eV": 18.2, "100 eV": 18.2, "200 eV": 15.3, "500 eV": 9.49, "1000 eV": 5.93}, "its_peak": {"eV": 84, "Å²": 18.4}, "BEB_rate_coefficient_for_Maxwellian_electrons_m³_per_s": {"kT = 2 eV": {"value": 3.5e-16, "with_the_methods'_highest_and_lowest_ionisation_energies": [3.4e-16, 3.8e-16]}, "kT = 3 eV": {"value": 2.9e-15, "with_the_methods'_highest_and_lowest_ionisation_energies": [2.9e-15, 3.1e-15]}, "kT = 5 eV": {"value": 2e-14, "with_the_methods'_highest_and_lowest_ionisation_energies": [2e-14, 2.1e-14]}, "kT = 10 eV": {"value": 1.1e-13, "with_the_methods'_highest_and_lowest_ionisation_energies": [1.1e-13, 1.1e-13]}}, "on_G₀W₀'s_levels": {"G₀W₀_levels_[binding_eV,kinetic_eV,electrons,make-up]": [[9.4, 43.5, 2, "60% C 2p, 33% O 2p"], [10.3, 68.3, 2, "43% Cl 3p, 38% O 2p"], [10.9, 28.4, 2, "95% Cl 3p"], [10.9, 40.5, 2, "55% Cl 3p, 30% O 2p"], [11.9, 41.3, 2, "66% Cl 3p"], [12.2, 65.3, 2, "51% O 2p"], [12.9, 56.4, 2, "56% O 2p, 28% C 2p"], [13.6, 42.8, 2, "43% C 2p, 32% O 2p"], [14.1, 42.7, 2, "58% C 2p, 29% H 1s"], [14.6, 47.5, 2, "48% C 2p, 20% H 1s"], [14.8, 34.7, 2, "53% C 2p, 33% H 1s"], [15.2, 46.2, 2, "51% C 2p, 35% O 2p"], [15.4, 38.5, 2, "57% C 2p, 22% H 1s"], [15.8, 50.4, 2, "58% C 2p"], [16.1, 173.8, 2, "45% Zn 3d"], [16.6, 139.8, 2, "38% Zn 3d, 34% C 2p"], [17.0, 246.8, 2, "77% Zn 3d"], [17.4, 184.8, 2, "57% Zn 3d"], [17.4, 282.3, 4, "93% Zn 3d"], [18.2, 146.4, 2, "42% Zn 3d, 27% C 2p"], [18.8, 85.4, 2, "42% O 2p"], [20.0, 55.1, 2, "34% C 2p, 27% C 2s"], [23.1, 38.6, 2, "44% C 2s, 31% C 2p"], [23.8, 17.9, 2, "92% Cl 3s"], [24.5, 41.9, 2, "47% C 2s, 22% C 2p"], [25.3, 45.8, 2, "54% C 2s, 22% C 2p"], [32.1, 70.6, 4, "58% O 2s"], [90.7, 150.3, 6, "100% Zn 3p", "DFT's"], [138.0, 78.7, 2, "100% Zn 3s", "DFT's"], [281.0, 435.5, 10, "99% C 1s", "DFT's"], [523.5, 793.8, 4, "100% O 1s", "DFT's"]], "BEB_cross_section_Å²": {"10 eV": 0.0715, "12 eV": 0.684, "15 eV": 2.51, "20 eV": 6.59, "30 eV": 12.9, "50 eV": 18.7, "70 eV": 20.4, "100 eV": 20.4, "200 eV": 17.2, "500 eV": 10.7, "1000 eV": 6.72}, "its_peak": {"eV": 84, "Å²": 20.6}, "BEB_rate_coefficient_for_Maxwellian_electrons_m³_per_s": {"kT = 2 eV": 4.2e-16, "kT = 3 eV": 3.5e-15, "kT = 5 eV": 2.4e-14, "kT = 10 eV": 1.3e-13}, "agreement": "Its first level, at 9.42 eV, is 2% above ωB97M-V's vertical ionisation energy. Its peak is 12% above that on Hartree–Fock's levels, and its rate at kT = 3 eV is 21% above theirs."}, "in_ωB97M-V": {"dipole_moment_D": 6.1, "mean_polarisability_Å³": 16.0}, "atoms_in_ωB97X-D3(BJ)_Å": "Zn 0.000 0.000 0.000; Cl -1.545 -0.658 1.296; C 3.943 -0.793 -1.224; C 2.593 -0.127 -1.140; O 1.788 -0.648 -0.295; C 2.312 0.981 -1.962; C 1.101 1.696 -1.989; C 0.948 2.868 -2.923; O 0.072 1.441 -1.273; H 4.604 -0.317 -1.958; H 3.800 -1.852 -1.486; H 4.414 -0.766 -0.229; H 3.102 1.314 -2.635; H 0.713 3.765 -2.330; H 0.089 2.684 -3.587; H 1.848 3.049 -3.525", "run_times": ["ωB97X-D3(BJ) relaxations of a neutral species, with its vibrations, and its single points in four functionals and with spin–orbit coupling, and its ions at that structure, its Hartree–Fock orbitals and its dipole in small fields, in PySCF (16 atoms): 895 s on 8 vCPUs (AMD EPYC).", "ωB97X-D3(BJ) single points of a neutral and its cation, with the neutral's Hartree–Fock orbitals and G0W0 levels, in PySCF (16 atoms): 264 s on 8 vCPUs (Intel Xeon)."]}